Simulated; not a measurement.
{"formula": "Co5Ni5Pt2", "space_group": "C2/m", "property": "magnetocrystalline anisotropy and orbital moments", "method": {"name": "r²SCAN with spin–orbit coupling, in the projected form, by second variation, summed by tetrahedra, without the spins' canting", "program": "dft", "known_error": "On 20 ferromagnetic metals in our tests, given their measured structures and orders, it had the measured easy direction for 16 and the anisotropy constant within a factor of two for 10, but another order can reverse its sign. r²SCAN has no unique form for spins that can tilt. On 60 random magnets with small cells, in the DFT code but with smearing, older PAW data and coarser k-meshes, the spin–orbit part in its multicollinear form, which we trust less, differed from the projected form's by a median of 21%, and had the other sign for 6."}, "notes": ["The anisotropy field is 2K/M, the magnetic hardness is √(K/μ₀M²), and the bound on the energy product is for a coercivity as large as that field.", "With so heavy an element, second variation can be a third off a self-consistent result.", "The anisotropy is for 0 K, and includes the dipolar energy. We haven't tested the orbital moments against measurements.", "An element's sites are numbered as they come in the structure.", "The remaining notes are on the crystal's structure and ground state.", "r²SCAN puts the magnetic metals Cr, Fe and Co too low in energy beside many of their compounds, so one that has been made can seem unstable, most of all where that element is among its competing phases.", "r²SCAN can give a metal moments that are too large, or that the real one lacks, and can choose the wrong order."], "values": {"anisotropy_constant_MJ_per_m3": 1.19, "anisotropy_energy_meV_per_magnetic_atom": 0.1, "easy_axis": "b", "hard_axis": "[1 0 0.86]", "direction_is_clear_of_the_k_point_error": true, "anisotropy_field_T": 2.6, "magnetic_hardness_parameter": 1.04, "bound_on_the_energy_product_kJ_per_m3": 274, "spin_magnetisation_T": 1.17, "orbital_moments_μB": {"spins along b": {"Co1": 0.076, "Co2": 0.071, "Co3": 0.089, "Ni1": 0.035, "Ni2": 0.047, "Ni3": 0.043, "Pt": 0.098}, "spins along [−0.21 0 1]": {"Co1": 0.071, "Co2": 0.08, "Co3": 0.092, "Ni1": 0.007, "Ni2": 0.042, "Ni3": 0.03, "Pt": 0.092}}}, "structure": {"cell": {"a": 10.664, "b": 3.651, "c": 7.974, "beta": 116.76}, "sites": [["Co", "2a", 0, 0, 0], ["Co", "4i", 0.0897, 0, 0.7642], ["Co", "4i", 0.2517, 0, 0.238], ["Ni", "2d", 0, 0.5, 0.5], ["Ni", "4i", 0.3329, 0, -0.0014], ["Ni", "4i", 0.4224, 0, 0.7633], ["Pt", "4i", 0.1601, 0, 0.5007]], "relaxed_in": "r²SCAN", "starting_structure": "a calculated one from the Alexandria database"}, "ground_state": {"method": "r²SCAN", "program": "dft", "energy_above_hull_meV_per_atom": 40, "magnetic_order": "ferromagnetic"}, "notes_on_the_results": {"notes": ["Spin–orbit coupling is added to the collinear state by second variation. In r²SCAN the spin moments within atomic spheres are Co1 2.03, Co2 2.07, Co3 2.08, Ni1 0.79, Ni2 0.79, Ni3 0.79, Pt 0.36 μB. The magnetic atoms are taken to be those of Co1, Co2, Co3, Ni1, Ni2 and Ni3.", "The easiest direction is b. Spins along [−0.21 0 1] cost 0.103 meV per magnetic atom more, and along [1 0 0.86], the hardest, 0.213. The barrier between the first two is K = 1.19 MJ/m³, to within about 0.09 from the k-points and how they are summed.", "In meV per magnetic atom, the energy along [−0.21 0 1] less that along b is made of +0.110 from spin–orbit coupling in second variation with smearing, −0.008 from removing the smearing and +0.002 from the dipolar fields between the atoms (without a sample's shape). Half the change in each element's spin–orbit energy is Co −0.001, Ni +0.073, Pt +0.019. That splits what two elements cause together equally between them, and would add up to the first part if second order were exact.", "Orbital moments are means over a site's atoms, projected on orthogonalised (Löwdin) atomic orbitals, in second variation, and positive where parallel to the atom's spin.", "The dipolar part is summed over the spin density of the run without spin–orbit coupling. It leaves out each atom's field on itself, taking an atom to be all the points that lie nearest to it.", "In its projected form, r²SCAN sees the spin density only along the direction that is being tested, so a tilt of the spins away from that direction has no exchange field. Symmetry lets the spins cant when they lie along some of these directions. The projected form leaves out the energy of that canting, which can exceed the whole anisotropy, and reverse its sign.", "The finest k-mesh has 7,776 points. The directions' energies are summed on it by tetrahedra, which have no smearing but converge more slowly with the k-mesh. The density, the spin and orbital moments and the elements' shares have a Gaussian smearing of 0.1 eV. The PAW data and the cutoff, of 627 eV, are the defaults of the DFT code."]}, "run_times": {"this_property": ["r²SCAN single point (12 atoms, 288 k-points, spin-polarised): 1.8 min on 8 vCPUs (Intel Xeon).", "NumPy and SciPy, dipolar sum over the spin density: 10 s on 8 vCPUs (Intel Xeon).", "r²SCAN single point with force-theorem magnetic anisotropy, continued from the converged state, 2 runs (12 atoms, 288 k-points, spin-polarised): 20 min (2,304-point k-mesh for the non-self-consistent bands) and 48 min (7,776-point k-mesh for the non-self-consistent bands) on 8 vCPUs (Intel Xeon).", "Together these used 9.3 vCPU-hours."]}}